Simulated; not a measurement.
{"formula": "Cr5Si3", "space_group": "I4/mcm", "property": "relaxed structure and formation energy", "method": {"name": "r²SCAN", "program": "dft", "known_error": "On magnetic metals in our tests, it missed measured formation enthalpies by 0.08 eV per atom and volumes by 2% on average."}, "notes": ["A learned potential took the relaxation's first steps, and DFT finished it. No distortion of lower symmetry was looked for, except any that an order of spins or orbitals brings, so the crystal may be unstable against one.", "The hull is built from a list of measured and predicted phases of these elements, in the same method. Most of those were relaxed by a learned potential and then loosely by DFT, which in a few left the potential's cell as it was.", "In our tests the cohesive energies of 22 transition metals missed by 0.4 eV per atom on average, and a compound carries its elements' errors in proportion.", "The states at the Fermi level are averaged over about 0.1 eV.", "A label such as Cr1 counts that element's sites, in the structure's order.", "A real form can lie above another if it is made at high pressure or temperature. DFT can also misrank two forms, as r²SCAN puts rutile above anatase, and hcp Co above bcc.", "r²SCAN puts the magnetic metals Cr, Fe and Co too low in energy beside many of their compounds, so one that has been made can seem unstable, most of all where that element is among its competing phases. In our tests, the formation energies of CoSb, Co₂P, Zr₂Co, HfCo₂, FeGe, FeSi and Cr₃Si lay about 0.1 to 0.2 eV per atom above measured ones, but those of Pt's alloys with Cr or Fe (CrPt₃, FePt, FePt₃ and Fe₃Pt) lay about as far below.", "r²SCAN can give a metal moments that are too large, or that the real one lacks, and can choose the wrong order."], "caution": "Some of these results are doubtful; see the notes after them.", "structure": {"cell": {"a": 9.171, "c": 4.637}, "sites": [["Cr", "4b", 0, 0.5, 0.25], ["Cr", "16k", 0.078, 0.2262, 0], ["Si", "4a", 0, 0, 0.25], ["Si", "8h", 0.1647, 0.6647, 0]], "relaxed_in": "r²SCAN", "before_relaxation": {"source": "a measured one from the Crystallography Open Database", "space_group": "I4/mcm", "cell": {"a": 9.17, "c": 4.636}, "sites": [["Cr", "4b", 0, 0.5, 0.25], ["Cr", "16k", 0.075, 0.224, 0], ["Si", "4a", 0, 0, 0.25], ["Si", "8h", 0.165, 0.665, 0]]}}, "values": {"formation_energy_eV_per_atom": -0.19, "energy_above_hull_meV_per_atom": 26, "cohesive_energy_eV_per_atom": 4.12, "band_gap_eV": 0.0, "states_at_fermi_level_per_eV_per_atom": 0.53, "unenhanced_sommerfeld_coefficient_mJ_per_K2_per_mol_of_atoms": 1.25, "density_g_per_cm3": 5.86, "volume_Å3_per_atom": 12.19, "magnetic_order": "antiferromagnetic", "kind_of_order_is_decided_in_this_method": true, "net_moment_μB_per_formula_unit": 0.0, "dimensions_of_bonding": 3, "is_polar": false, "nearest_neighbours_Å": {"Cr–Cr": 2.32, "Si–Si": 2.32, "Cr–Si": 2.43}, "neighbours": {"Cr1": "10 Cr (2 at 2.32 and 8 at 2.86 Å) and 4 Si at 2.43 Å", "Cr2": "6 Si at 2.43 to 2.65 Å and 7 Cr at 2.54 to 3.01 Å", "Si1": "2 Si at 2.32 Å and 8 Cr at 2.48 Å", "Si2": "10 Cr (4 at 2.43, 2 at 2.44 and 4 at 2.65 Å)"}, "lowest_mixture_of_other_formulas": [{"formula": "Cr3Si", "space_group": "Pm-3n", "share_of_atoms": 0.7, "formation_energy_eV_per_atom": -0.161, "structure_is_from": "the Materials Project"}, {"formula": "CrSi2", "space_group": "I4/mmm", "share_of_atoms": 0.3, "formation_energy_eV_per_atom": -0.267, "structure_is_from": "the Materials Project"}], "energy_above_that_mixture_meV_per_atom": 3}, "measured": ["Measured at an unlisted temperature: a = 9.170 Å and c = 4.636 Å (Dauben et al., Journal of Physical Chemistry 60, 443, 1956; COD 1527284). The relaxed volume is the same. In the measured cell, the relaxed fractional coordinates put every atom within 0.04 Å of its measured place.", "Measured: band gap 0 eV (metallic, no gap).", "Measured: density 5.864 g/cm³ (X-ray).", "Measured: density 5.9 g/cm³ (tetragonal, from X-rays).", "Measured: density 5.84 g/cm³ (tetragonal).", "Measured: formation enthalpy -64 kcal/mol, or -0.347 eV/atom (298 K).", "Measured: formation enthalpy -50.5 kcal/mol (298 K).", "Measured: formation enthalpy -270 kJ/mol.", "Measured: volume 12.18 Å³/atom (diffraction)."], "notes_on_the_results": {"notes": ["The formation energy is relative to antiferromagnetic bcc Cr and diamond Si.", "The crystal lies 26 meV per atom above another structure of this formula, one built by analogy with a form of Mn₅Si₃, in space group P6_3/mcm. That structure has a formation energy of −0.216 eV per atom and 12.5 Å³ per atom, and is listed with 16 atoms in its primitive cell. On its own mesh of k-points, that structure's gap is zero in r²SCAN (a full calculation may find another magnetic order).", "The CrSi₂ in the mixture lies 21 meV per atom below a measured form, which is in space group P6_422 (COD 1532201).", "The relaxed crystal is itself among the listed phases, one from the Materials Project, and the Materials Project or the COD lists a sample in its space group.", "In its magnetic order, a distortion strains the crystal by up to 0.6% and shifts atoms by up to 0.04 Å, which is averaged out in the structure that is given."]}, "run_times": {"relaxation_and_ground_state": ["r²SCAN single point, 3 runs (16 atoms): from 10 s (320 k-points, light settings) to 2.2 min (45 k-points, spin-polarised) on 4 vCPUs, summing to 2.7 min.", "r²SCAN single point, 85 runs (spin-polarised): from 13 s to 9.6 min (both of those: 16 atoms, 320 k-points, light settings) on 16 vCPUs, summing to 4.6 h.", "r²SCAN single point, 11 runs (16 atoms, 320 k-points, spin-polarised, light settings): 3.4 to 9.7 min each on 32 vCPUs, summing to 62 min.", "r²SCAN relaxation, 13 runs (16 atoms, spin-polarised): from 46 s (192 k-points, 5 steps) to 13 min (192 k-points, 7 steps) on 16 vCPUs (AMD EPYC), summing to 37 min.", "r²SCAN single point, with its SCF unconverged, 11 runs (16 atoms, 320 k-points, spin-polarised, light settings): 5.6 to 17 min each on 16 vCPUs, summing to 1.9 h.", "r²SCAN single point with band energies (16 atoms, 540 k-points, bands at 314 k-points, spin-polarised): 81 s on 16 vCPUs (AMD EPYC).", "Together these used 148 vCPU-hours."]}}